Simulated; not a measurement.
{"formula": "HfTaN", "space_group": "P3m1", "property": "plasma frequency and Fermi velocity", "method": {"name": "r²SCAN", "program": "The DFT code and BoltzTraP2 26.3.1", "known_error": "In our tests on 28 metals, its plasma frequencies missed the measured ones by 13% in the median and were mostly too high, most of all in the magnets Fe and FeSn, at 1.7 and 2.6 times the measured."}, "notes": ["BoltzTraP2 interpolated the bands from 523 irreducible k-points. The sums over the Fermi surface are at 300 K, without spin–orbit coupling. The plasma frequency is Drude's, unscreened. All electrons are taken to have one mean free path λ, which isn't calculated. Correlations that make electrons heavier are left out."], "caution": "The crystal's structure or ground state is in some doubt; see the notes after the results.", "structure": {"cell": {"a": 3.139, "c": 5.014}, "sites": [["Hf", "1a", 0, 0, 0], ["Ta", "1b", "1/3", "2/3", 0.4901], ["N", "1c", "2/3", "1/3", 0.7397]], "relaxed_in": "r²SCAN", "starting_structure": "a calculated one from the Alexandria database"}, "values": {"plasma_frequency_eV": 3.59, "rms_fermi_velocity_1e5_m_per_s": 5.88, "resistivity_times_mean_free_path_1e-16_ohm_m2": 24.0, "lowest_plasma_frequency_eV": 3.29, "highest_plasma_frequency_eV": 4.12, "resistivity_times_mean_free_path_along_best_axis_1e-16_ohm_m2": 19.8, "resistivity_times_mean_free_path_along_worst_axis_1e-16_ohm_m2": 26.8}, "ground_state": {"method": "r²SCAN", "program": "dft", "energy_above_hull_meV_per_atom": 78, "magnetic_order": "none"}, "notes_on_the_results": {"notes": ["The plasma frequency is 3.29 eV in the ab plane and 4.12 along c, with a root mean square of 3.59. On their own k-mesh, these sums have 0.20 states per eV and atom at the Fermi level.", "The resistivity times λ is 26.8 × 10⁻¹⁶ Ω m² in the ab plane and 19.8 along c, with a harmonic mean of 24.0.", "The remaining notes are on the crystal's structure and ground state.", "Another structure of this formula, one from Alexandria in space group P4/nmm, lies 31 meV per atom below the crystal."]}, "run_times": {"this_property": ["r²SCAN single point with band energies, 3 runs (3 atoms, 1,176 k-points): from 11 s (bands at 211 k-points) to 19 s (bands at 523 k-points) on 4 vCPUs (AMD EPYC), summing to 46 s.", "BoltzTraP2, band interpolation and Boltzmann transport, 2 runs (3 atoms, 3 bands): 7 s (211 irreducible k-points) and 7 s (523 irreducible k-points) on 4 vCPUs (AMD EPYC).", "Together these used 4.0 vCPU-minutes."]}}